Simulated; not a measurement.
{"formula": "Cs3KAu2Sb2", "space_group": "Pm", "property": "orbital make-up of the electronic states", "method": {"name": "r²SCAN+rVV10, with Löwdin's projections of the states", "program": "our DFT code", "known_error": "In our tests on 61 crystals, our DFT code and VASP agreed within 0.05 eV on a centre and 1 point on a share nine times in ten, but another choice of orbitals often changes a share by 10 to 60% of itself, and typically moves a centre by 0.1 eV, or by 0.3 for an early metal's d and 0.7 for a metal's p."}, "notes": ["Our DFT code projects the states on free atoms' orbitals, made orthogonal by Löwdin's method, and our own script averages over energy, so counts and shares are approximate.", "A shell's centre is the mean energy of the middle 80% of its filled states, over all its element's atoms, and its marks are the means around their 10% and 90% points. Its count includes its share of the bonds, so a formally empty shell has one too.", "The shares of the highest filled and the lowest empty state are means over any states that are degenerate with them. Those within 0.3 eV can differ, since a flatter band nearby can outweigh that state.", "The empty d shell of Cs isn't projected on, so the other atoms' shares take in part of that weight.", "These states are calculated without spin–orbit coupling, which would split Au 5d, Cs 5p and Sb 5p.", "The remaining notes are on the crystal's structure and ground state.", "Without spin–orbit coupling, a narrow gap in r²SCAN+rVV10 of a compound of Sb, Te, Hg or Tl can be too wide as well as too narrow."], "caution": "Some of these results are doubtful; see the notes after them.", "structure": {"cell": {"a": 6.503, "b": 6.98, "c": 7.334, "beta": 110.34}, "sites": [["Cs", "1a", 0, 0, 0], ["Cs", "1a", 0.3583, 0, 0.6839], ["Cs", "1b", 0.0605, 0.5, 0.2926], ["K", "1b", 0.7158, 0.5, 0.6075], ["Au", "2c", 0.5257, 0.2517, 0.1564], ["Sb", "1a", 0.7572, 0, 0.4168], ["Sb", "1b", 0.3199, 0.5, 0.8789]], "relaxed_in": "r²SCAN+rVV10", "starting_structure": "a calculated one from the Open Quantum Materials Database"}, "values": {"filled_shells": {"Cs 5p": {"electrons_per_atom": 6.0, "centre_eV": -9.77, "lower_mark_eV": -10.3, "upper_mark_eV": -9.1}, "K 3p": {"electrons_per_atom": 6.0, "centre_eV": -15.13, "lower_mark_eV": -15.2, "upper_mark_eV": -15.1}, "Au 5d": {"electrons_per_atom": 9.8, "centre_eV": -3.78, "lower_mark_eV": -4.5, "upper_mark_eV": -3.1}, "Sb 5s": {"electrons_per_atom": 1.7, "centre_eV": -8.46, "lower_mark_eV": -9.8, "upper_mark_eV": -4.8}, "Sb 5p": {"electrons_per_atom": 4.4, "centre_eV": -1.41, "lower_mark_eV": -4.3, "upper_mark_eV": -0.3}}, "shares_within_0.3_eV_of_the_valence_band_top_percent": {"Sb 5p": 74, "Au 5d": 10, "the rest": 15}, "shares_within_0.3_eV_of_the_conduction_band_bottom_percent": {"Sb 5p": 8, "Sb 5s": 2, "Au 5d": 1, "the rest": 89}, "shares_of_the_highest_filled_state_percent": {"Sb 5p": 76, "Au 5d": 11, "the rest": 14}, "shares_of_the_lowest_empty_state_percent": {"Sb 5p": 9, "Sb 5s": 3, "the rest": 88}}, "ground_state": {"method": "r²SCAN+rVV10", "program": "our DFT code", "energy_above_hull_meV_per_atom": 10, "magnetic_order": "none"}, "notes_on_the_results": {"notes": ["Energies are from the valence-band top, and states are counted down to −12 eV, or −17 for Cs 5p, K 3p, Sb 5s and Sb 5p. A shell may have gaps between its marks, so its centre is a mean and needn't be a level. Weight in a distant band can pull a mark far out, and the centre too.", "The highest energy at which Cs 5p holds most of the states is −9.09 eV, with no empty range between that and the next filled states. The highest energy at which K 3p holds most of the states is −15.09 eV, and the next band begins 4.65 eV above that.", "The rest of the states lies in shells that aren't named, such as most elements' outer s, or in no orbital, as between the atoms. At the conduction-band bottom it is so large that the named shells are a poor description. Most metals' empty p shells aren't projected on, so their neighbours' counts and shares take in part of that weight.", "The remaining notes are on the crystal's structure and ground state.", "The crystal's relaxation moved far from the starting structure."]}, "run_times": {"this_property": ["Our DFT code, r²SCAN+rVV10 single point with density of states (8 atoms, 4×4×4 k-mesh, 576-point k-mesh for the density of states): 78 s on 16 vCPUs (Intel Xeon)."]}}